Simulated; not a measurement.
{"formula": "U2V2O11", "space_group": "P2_1/c", "property": "effective masses", "method": {"name": "r²SCAN without spin–orbit coupling or phonons, as the bare bands' conductivity masses, averaged over each edge's carriers at 300 K", "program": "The DFT code and BoltzTraP2 26.3.1"}, "notes": ["A carrier's mass is the harmonic mean over directions.", "The distance to the next band is the least at one k-point, among the states within 0.1 eV of the edge.", "In reality an actinide's 5f bands are much changed by spin–orbit coupling and by correlation, which are left out, so the figures for any edge that is made of them are only a rough guide.", "Coordinates of k are in the reciprocal axes of the conventional cell.", "The remaining notes are on the crystal's structure and ground state.", "Where empty 5f levels set the gap, that in r²SCAN can be far narrower than a hybrid functional's, and we haven't tested it against measurement.", "With spin–orbit coupling a gap in r²SCAN is usually too narrow, so it needn't be nearer the real one than the gap without."], "caution": "Some of these results are doubtful; see the notes after them.", "values": {"electron_mass_mₑ": 3.0, "electron_masses_by_direction_mₑ": {"along c": 1.3, "along b": 5.1, "normal to the bc plane": 40}, "electron_density_of_states_mass_mₑ": 5.0, "effective_density_of_conduction_states_at_300_K_per_cm3": 2.8e+20, "conduction_bottom_at": "zone-boundary point k = (0.5, 0, 0)", "distance_to_the_next_conduction_band_eV": 0.0, "hole_mass_mₑ": 8.2, "hole_masses_by_direction_mₑ": {"along b": 4.6, "at 5° from c": 9.1, "at 5° from the normal to the bc plane": 27}, "hole_density_of_states_mass_mₑ": 11, "effective_density_of_valence_states_at_300_K_per_cm3": 9e+20, "valence_top_at": "zone-boundary point k = (0.5, 0, 0)", "distance_to_the_next_valence_band_eV": 0.0}, "structure": {"cell": {"a": 5.798, "b": 13.143, "c": 7.309, "beta": 119.81}, "sites": [["U", "4e", 0.3362, 0.1767, 0.6704], ["V", "4e", 0.2939, 0.0717, 0.1485], ["O", "2a", 0, 0, 0], ["O", "4e", -0.0043, 0.1478, 0.5498], ["O", "4e", 0.2881, 0.153, 0.3273], ["O", "4e", 0.3335, 0.1578, 0.9926], ["O", "4e", 0.3181, 0.6968, 0.7023], ["O", "4e", 0.4487, 0.0081, 0.7357]], "relaxed_in": "r²SCAN", "starting_structure": "a calculated one from the Materials Project"}, "ground_state": {"method": "r²SCAN", "program": "dft", "energy_above_hull_meV_per_atom": 12, "magnetic_order": "none"}, "notes_on_the_results": {"notes": ["HSE06 puts the conduction bottom at Γ, so the electrons' masses may differ from these."], "on_the_method": {"known_error": "We have no test on bands as narrow as its electrons' and holes', whose masses depend strongly on the functional, and whose real carriers often hop as small polarons."}}, "run_times": {"this_property": ["r²SCAN single point with band energies, 6 runs (30 atoms, 20 k-points): from 26 s (bands at 44 k-points) to 1.9 min (bands at 320 k-points) on 16 vCPUs (AMD EPYC), summing to 7.5 min.", "r²SCAN single point with band energies (30 atoms, 20 k-points, bands at 2 k-points): 30 s on 4 vCPUs (AMD EPYC).", "BoltzTraP2, band interpolation and Boltzmann transport (30 atoms, 18 bands, 644 irreducible k-points): 28 s on 4 vCPUs (Intel Xeon).", "Together these used 2.1 vCPU-hours."]}}